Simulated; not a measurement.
{"formula": "SrLa8Co4", "space_group": "I4/m", "property": "electric field gradients and quadrupole couplings", "method": {"name": "r²SCAN", "program": "dft", "known_error": "In our tests on 74 crystals, 83 quadrupole couplings of various elements lay typically 10% from the measured ones, and within 25% four times in five, though small ones can be far off."}, "notes": ["The gradients are for atoms at rest. Vzz is the tensor's principal value of largest size. A coupling is the size of eQVzz/h, for the isotope's tabulated quadrupole moment Q (Stone, IAEA, INDC(NDS)-0833, 2021). A site's number counts its element's sites in the structure's order.", "The remaining notes are on the crystal's structure and ground state.", "r²SCAN puts the magnetic metals Cr, Fe and Co too low in energy beside many of their compounds, so one that has been made can seem unstable, most of all where that element is among its competing phases."], "caution": "Some of these results are doubtful; see the notes after them.", "values": {"sites": {"Sr": {"Vzz_1e21_V_per_m2": 0.07, "asymmetry": 0.0, "isotope": "87Sr", "quadrupole_coupling_size_MHz": 0.508, "highest_NQR_line_MHz": 0.085}, "La1": {"Vzz_1e21_V_per_m2": 8.29, "asymmetry": 0.64, "isotope": "139La", "quadrupole_coupling_size_MHz": 41.3, "highest_NQR_line_MHz": 8.47}, "La2": {"Vzz_1e21_V_per_m2": 4.41, "asymmetry": 0.69, "isotope": "139La", "quadrupole_coupling_size_MHz": 22.0, "highest_NQR_line_MHz": 4.47}, "Co": {"Vzz_1e21_V_per_m2": 2.45, "asymmetry": 0.05, "Vzz_axis": "at right angles to c (towards a neighbouring La)", "isotope": "59Co", "quadrupole_coupling_size_MHz": 24.9, "highest_NQR_line_MHz": 5.33}}}, "structure": {"cell": {"a": 13.932, "c": 4.272}, "sites": [["Sr", "2a", 0, 0, 0], ["La", "8h", 0.0423, 0.3361, 0], ["La", "8h", 0.3003, 0.349, 0], ["Co", "8h", 0.1476, 0.6702, 0]], "relaxed_in": "r²SCAN", "starting_structure": "a calculated one from the Alexandria database"}, "ground_state": {"method": "r²SCAN", "program": "dft", "energy_above_hull_meV_per_atom": 86, "magnetic_order": "none"}, "notes_on_the_results": {"notes": ["Among the atoms of Co, Vzz lies along 2 different directions.", "By Löwdin's projections, Co's d orbitals hold 8.02 electrons, and dxy + dx²−y² − (dxz + dyz)/2 − dz² is +0.04, with z along the axis of Vzz. These counts move charge from anions to cations, so they compare only between sites with like neighbours, and to about 0.03 electron. A positive imbalance makes Vzz more positive, but uneven p orbitals, which aren't counted, often outweigh it.", "At Sr, La1 and La2, a coarser mesh of k-points may change the gradient by up to a quarter, or by 0.04 × 10²¹ V/m² where it is small."]}, "run_times": {"this_property": ["r²SCAN single point with electric field gradients, 2 runs (13 atoms): 18 s (324 k-points) and 23 s (625 k-points) on 16 vCPUs (AMD EPYC).", "r²SCAN single point (13 atoms, 324 k-points): 26 s on 16 vCPUs (AMD EPYC).", "Together these used 18 vCPU-minutes."]}}